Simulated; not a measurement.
{"formula": "Y2Co(SO4)2(TeO3)2", "space_group": "P-1", "property": "surface energy and band edges", "of": {"face": "(0 1 1)", "termination": "O, with half a plane of S2O2 at 1.29 Å, O at 1.71 Å, O at 2.32 Å and Y at 3.11 Å beneath it as cut"}, "method": {"name": "r²SCAN+U (U = 2.3 eV on Co) on a slab", "program": "dft"}, "notes": ["The cut isn't flat, but goes round some atoms.", "The cut breaks 4.6 Co–O (2.09 Å) and 4.6 Y–O (2.42 Å) bonds per nm², for the two new faces together.", "In the slab, the orbitals that have a U started from the crystal's own filling. The free atoms were slightly shaken. The outer ions' other fillings weren't searched, and one may lie lower.", "The slab is bare and stoichiometric. A learned potential (PET-OMat) chose its cut and starting positions, from which r²SCAN+U relaxed it.", "The values leave out spin–orbit coupling.", "The remaining notes are on the crystal's structure and ground state.", "In our tests on oxides, the gap in r²SCAN with a U missed measured ones by 0.5 eV on average, and was about as often too wide as too narrow.", "r²SCAN+U can choose the wrong magnetic order, or give one to a crystal that really has none."], "caution": "Some of these results are doubtful; see the notes after them.", "structure": {"cell": {"a": 5.264, "b": 7.811, "c": 8.091, "alpha": 64.54, "beta": 72.82, "gamma": 85.86}, "sites": [["Y", "2i", 0.0813, 0.2517, 0.5181], ["Co", "1a", 0, 0, 0], ["Te", "2i", 0.5156, 0.2731, 0.8386], ["S", "2i", 0.2332, 0.7548, 0.7488], ["O", "2i", 0.0929, 0.5943, 0.7552], ["O", "2i", 0.1301, 0.7748, 0.929], ["O", "2i", 0.1796, 0.9254, 0.5859], ["O", "2i", 0.2498, 0.5612, 0.3963], ["O", "2i", 0.2526, 0.9228, 0.169], ["O", "2i", 0.276, 0.1942, 0.7491], ["O", "2i", 0.4789, 0.2711, 0.2865]], "relaxed_in": "r²SCAN+U (U = 2.3 eV on Co)", "starting_structure": "a calculated one from the Materials Cloud three-dimensional crystals database, as copied in the data set Massive Atomic Diversity", "slab": {"atoms": 42, "thickness_A": 13.1, "surface_cell": {"a": 5.26, "b": 8.49, "gamma": 102.4}}}, "values": {"surface_energy_J_per_m2": null, "ionisation_energy_eV": null, "electron_affinity_eV": null}, "ground_state": {"method": "r²SCAN+U", "program": "dft", "energy_above_hull_meV_per_atom": 0, "magnetic_order": "ferromagnetic", "kind_of_order_is_decided_in_this_method": false}, "notes_on_the_results": {"notes": ["The slab, or the cell that it's set against, may not have kept the crystal's state of spins and orbitals. So its figures are unreliable, and none is given as a value.", "The remaining notes are on the crystal's structure and ground state.", "The magnetic order is undecided, since the lowest states are too close to rank with confidence."], "on_the_method": {"known_error": "None applies, since it gives no value."}}, "run_times": {"this_property": ["The learned potential PET-OMat, first guess at the structure, which DFT may not use (21 atoms): 9 s on 4 vCPUs (Intel Xeon).", "The learned potential PET-OMat, screening and relaxations of candidate slabs, 3 runs (at most 96 atoms): from 2.0 min (1 face) to 12 min (14 faces) on 16 vCPUs, summing to 21 min.", "r²SCAN+U relaxation in a fixed cell, 11 runs (spin-polarised): from 37 s (21 atoms, 48 k-points, 6 steps) to 8.5 min (126 atoms, 6 k-points, cell with vacuum, 8 steps) on 16 vCPUs, summing to 39 min.", "r²SCAN+U single point, 14 runs (spin-polarised): from 14 s (21 atoms, 48 k-points) to 3.1 min (126 atoms, 6 k-points, cell with vacuum) on 16 vCPUs (AMD EPYC), summing to 13 min.", "r²SCAN+U single point with band energies, 5 runs (spin-polarised): from 9 s (21 atoms, 24 k-points, bands at 1 k-point) to 7.7 min (126 atoms, 6 k-points, bands at 17 k-points, cell with vacuum) on 16 vCPUs (AMD EPYC), summing to 14 min.", "HSE06 single point with band energies (21 atoms, 24 k-points, bands at 5 k-points, spin-polarised): 1.7 min on 16 vCPUs (AMD EPYC).", "HSE06 single point, 2 runs (42 atoms, 6 k-points, spin-polarised, cell with vacuum): 62 min to 1.9 h each on 16 vCPUs (AMD EPYC).", "HSE06 single point, unfinished (84 atoms, 4 k-points, spin-polarised, cell with vacuum): 5.0 h on 32 vCPUs (AMD EPYC).", "Together these used 231 vCPU-hours.", "These runs were for 4 cuts of its faces together."]}}